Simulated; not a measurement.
{"formula": "C7H8Br3N", "space_group": "P2_1/c", "property": "refractive index and optical absorption", "method": {"name": "r²SCAN+rVV10 by independent particles, moved to HSE06's gap, without excitons, local fields, phonons or spin–orbit coupling", "program": "dft", "known_error": "In our tests on three crystals of molecules or rare-gas atoms the refractive index was 6 to 9% too high, partly because their relaxed cells are denser than the measured ones."}, "notes": ["Local fields, which are strong in a molecule or a molecular ion, would lower the index most along its bonds, and can halve the birefringence.", "The onsets rest on HSE06's gap, which is too narrow in such crystals, and leave out excitons, which lower a real edge and so take back much of that error, or reverse it. In our two tests, that gap lay 0.3 and 0.4 eV above the measured edge of absorption.", "Coordinates of k are in the reciprocal axes of the conventional cell.", "The remaining notes are on the crystal's structure and ground state.", "In a crystal of molecules, the gap in r²SCAN+rVV10 was typically 35 to 45% narrower than by G₀W₀ in our tests."], "caution": "Some of these results are doubtful; see the notes after them.", "structure": {"cell": {"a": 7.406, "b": 14.937, "c": 8.618, "beta": 98.84}, "sites": [["C", "4e", 0.0046, 0.1769, 0.3296], ["C", "4e", 0.1061, 0.609, 0.2412], ["C", "4e", 0.1998, 0.166, 0.3933], ["C", "4e", 0.2473, 0.7224, 0.7016], ["C", "4e", 0.2906, 0.6258, 0.2897], ["C", "4e", 0.3048, 0.6285, 0.6846], ["C", "4e", 0.3619, 0.7105, 0.2703], ["H", "4e", 0.0177, 0.1911, 0.8971], ["H", "4e", 0.0478, 0.5439, 0.2577], ["H", "4e", 0.2115, 0.5902, 0.5997], ["H", "4e", 0.2618, 0.1119, 0.3359], ["H", "4e", 0.2755, 0.2284, 0.3941], ["H", "4e", 0.3792, 0.573, 0.3441], ["H", "4e", 0.445, 0.623, 0.6618], ["H", "4e", 0.5048, 0.725, 0.3108], ["N", "4e", 0.0701, 0.742, 0.6531], ["Br", "4e", 0.2145, 0.1318, 0.6176], ["Br", "4e", 0.2317, 0.0945, 0.9929], ["Br", "4e", 0.3006, 0.5683, 0.8875]], "relaxed_in": "r²SCAN+rVV10", "starting_structure": "a measured one from the Crystallography Open Database"}, "values": {"refractive_index_at_long_wavelengths": 1.87, "electronic_permittivity": 3.5, "refractive_index_at_589_nm": 1.94, "refractive_index_at_589_nm_by_polarisation": {"at 29° from a": 1.83, "along b": 1.95, "at 38° from c": 2.05}, "birefringence_at_long_wavelengths": 0.176, "birefringence_at_589_nm": 0.216, "abbe_number": 14, "onset_of_direct_absorption_at_1_per_μm_eV": 3.45, "onset_above_band_gap_eV": 0.06, "onset_of_direct_absorption_at_10_per_μm_eV": 3.54, "direct_absorption_at_589_nm_per_μm": 0, "efficiency_of_an_ideal_solar_cell_0.5_μm_thick_by_direct_absorption_percent": 1.5}, "ground_state": {"method": "r²SCAN+rVV10", "program": "dft", "energy_above_hull_meV_per_atom": 160, "magnetic_order": "none"}, "notes_on_the_results": {"notes": ["Every transition is moved up by 0.80 eV, which makes the least direct gap 3.45 eV, as in HSE06. The band gap in HSE06 is 3.38 eV, and without phonons nothing is absorbed between the two.", "The transition across r²SCAN+rVV10's least direct gap, at the zone-boundary point k = (0.5, 0, 0), is forbidden or nearly so: its Kane energy 2|p|²/m is under 0.01 eV. The first transition at that point whose mean Kane energy is 1 eV or more lies 1.67 eV higher. But absorption is strong just above that gap, so the transition across the least direct gap doesn't describe the edge.", "The polarisations' onsets lie close together: their spread, from where one reaches 1 per μm to where all do, is 0.01 eV.", "Up to 10 eV, the mean ε₂, smoothed by 0.1 eV, has 6 peaks, of which the lowest in energy and the most prominent are 2.4 at 3.6 eV, 2.9 at 6.2 eV, 2.9 at 6.8 eV and 2.9 at 8.1 eV.", "Spin–orbit coupling, which is left out, narrows the band gap by 0.09 eV, and may move the onsets by as much."]}, "run_times": {"this_property": ["HSE06 single point with band energies (76 atoms, 6 k-points, bands at 7 k-points): 35 s on 32 vCPUs (Intel Xeon).", "r²SCAN+rVV10 single point with independent-particle optics (76 atoms, 24 k-points, 333 bands, k·p interpolation between the k-points): 1.9 min on 16 vCPUs (Intel Xeon).", "r²SCAN+rVV10 single point with independent-particle optics (76 atoms, 24 k-points, 1 k-point for the optics, 113 empty bands): 87 s on 16 vCPUs (Intel Xeon).", "Together these used 72 vCPU-minutes."]}}